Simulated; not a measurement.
{"material": "amorphous Si₇₃C₂₇ at 2.321 g/cm³", "nominal_atomic_percent": {"C": 27.0, "Si": 73.0}, "how_its_cells_were_made": "Learned potentials (NEPs) cooled 6 melts of about 100 atoms (starting temperature 2900 to 3300 K) at 6.3 to 29 K/ps, at the stated density. Of several coolings of each, the amorphous one of lowest energy was annealed by the learned potential PET-MAD. The amorphous ones were 5 from the NEP fitted to PBEsol. VASP, in r²SCAN+rVV10 without spin, then relaxed each glass's atoms at 0 K. Springs hindered gas molecules from forming while it was hot. The density is an input. So fast a quench leaves far more dangling bonds than a real film has, and the composition may really crystallise or unmix.", "remarks": ["Some of these results are doubtful; see the notes after them."], "cell": "Number 5 of 5. One cell's values scatter about the glass's.", "atoms_in_the_cell": {"C": 27, "Si": 73}, "structure": {"method": "A learned potential's quench, last relaxed in r²SCAN+rVV10 by our DFT code.", "cubic_cell_side_angstrom": 11.932, "positions_angstrom": {"C": [[10.31, 2.54, 3.5], [0.61, 6.15, 5.06], [1.3, 6.69, 2.07], [5.54, 3.43, 6.04], [2.5, 7.52, 7.11], [4.91, 8.97, 3.21], [6.52, 10.7, 10.83], [8.16, 11.01, 7.85], [7.32, 1.94, 8.28], [5.05, 11.71, 8.57], [4.22, 9.98, 6.05], [9.33, 11.92, 5.09], [4.47, 2.95, 9.03], [3.78, 11.78, 3.42], [6.22, 8.91, 8.22], [3.45, 6.36, 4.24], [8.1, 2.6, 5.44], [3.75, 5.14, 1.51], [6.24, 6.39, 2.63], [3.65, 5.26, 7.46], [5.55, 7.14, 5.82], [8.07, 5.38, 5.56], [7.17, 9.6, 5.29], [6.1, 0.37, 5.73], [6.63, 5.0, 8.21], [7.14, 1.33, 2.91], [1.97, 9.05, 4.55]], "Si": [[5.16, 7.19, 3.86], [4.06, 9.01, 1.45], [10.57, 4.29, 2.64], [6.7, 6.17, 9.7], [5.06, 9.48, 11.15], [0.8, 6.67, 6.93], [4.46, 3.98, 10.65], [1.8, 7.16, 3.93], [4.6, 11.69, 6.76], [3.68, 10.03, 4.19], [8.78, 4.03, 11.09], [8.74, 1.56, 4.08], [8.31, 9.29, 1.8], [10.99, 6.19, 4.0], [2.9, 11.22, 1.7], [1.92, 4.46, 7.45], [7.81, 7.81, 8.37], [5.78, 8.9, 6.38], [1.79, 1.89, 10.88], [6.59, 9.9, 3.49], [5.91, 0.61, 11.39], [10.44, 0.89, 6.48], [2.55, 4.03, 0.18], [0.34, 11.45, 1.37], [8.09, 10.78, 11.9], [7.69, 11.24, 6.0], [10.71, 9.7, 2.19], [5.19, 7.88, 9.44], [6.57, 4.68, 11.46], [6.57, 10.6, 8.89], [8.87, 6.68, 4.52], [6.27, 3.1, 2.86], [9.37, 9.42, 7.72], [7.0, 6.25, 6.78], [4.55, 3.08, 4.49], [9.09, 3.94, 6.34], [1.59, 2.97, 3.28], [3.52, 0.47, 11.65], [3.4, 4.74, 3.31], [11.81, 8.91, 7.65], [6.71, 1.99, 6.43], [5.69, 1.49, 9.23], [2.86, 5.93, 10.74], [0.89, 4.75, 1.81], [2.65, 2.5, 8.64], [3.01, 1.38, 4.28], [7.64, 0.92, 1.12], [5.07, 4.13, 7.69], [3.83, 6.46, 6.07], [5.63, 5.07, 1.58], [2.95, 6.84, 1.02], [8.04, 3.73, 8.54], [8.85, 8.77, 5.48], [2.66, 9.08, 6.31], [8.86, 0.73, 8.4], [1.19, 10.6, 9.04], [3.32, 6.75, 8.63], [2.61, 1.09, 6.62], [1.02, 4.21, 5.27], [3.64, 10.93, 9.78], [10.26, 10.32, 4.43], [9.78, 0.26, 10.63], [0.7, 11.75, 6.95], [9.58, 5.69, 1.0], [9.58, 2.03, 0.27], [10.95, 2.98, 5.33], [0.45, 9.91, 5.45], [7.0, 4.01, 4.87], [5.85, 0.17, 3.78], [11.39, 7.32, 1.96], [0.22, 11.88, 10.87], [11.43, 1.8, 2.08], [7.96, 6.94, 2.31]]}}, "density": {"method": "It's an input.", "g_per_cm3": 2.32}, "pressure": {"method": "The static pressure at that density, in r²SCAN+rVV10 by our DFT code.", "known_error": "It was within 1.5 GPa of VASP's in 19 films. It depends on the quench, and isn't a prediction of a deposited film's stress.", "gpa": -4.5}, "thermal_conductivity": {"method": "Calculated by the harmonic theory of Allen and Feldman, in r²SCAN+rVV10 without spin, by our plane-wave PAW DFT code. That relaxed the cell's atoms again at its volume, to 0.003 eV/Å, and found its force constants by perturbation theory, at 500 eV and the k-point (¼, ¼, ¼). They were interpolated to 4×4×4 wavevectors. The long-ranged forces of the Born charges are left out in this cell, where the filled and empty levels at that k-point, which may be a defect's, lie within 0.5 eV, and the levels there are smeared by 0.05 eV. A mode's diffusivity sums its couplings to the others by the heat flux, and we gave that sum's delta function a Gaussian's standard deviation of 1.3 meV, which is four spacings of the lower half of the modes. The modes have Bose–Einstein statistics, and the structure is frozen at every temperature. Anharmonicity, the long free paths of sound waves, any electrons' heat and a film's interfaces are left out.", "known_error": "It failed its check, and can read far too low. For 17 films of silicon nitride, silicon and carbon at room temperature, it gave a median 0.7 of the measured value, and 0.4 to 1.0 for eight in ten. It told them apart no better than one constant does. Hydrogenated silicon came out at a third of the measured value, and a bulk diamond-like carbon at under a tenth. Three carbon films read 0.8 to 1.5 at room temperature, and 0.4 to 0.9 at 100 K.", "cautions": ["Some of these results are doubtful; see the notes after them."], "at_300_k_w_per_m_k": 0.774, "along_x_y_and_z_at_300_k_w_per_m_k": [0.718, 0.865, 0.738], "by_temperature_w_per_m_k": {"100 K": 0.408, "150 K": 0.574, "200 K": 0.673, "250 K": 0.734, "300 K": 0.774, "400 K": 0.818, "500 K": 0.841, "600 K": 0.854}, "notes_on_the_results": {"cautions": ["In this cell, halving or doubling the Gaussian changes the value at 300 K by 10%.", "In this cell, halving or doubling the Gaussian changes the value at 100 K by 20%."]}}, "notes_on_the_results": {"remarks": ["1 of the 6 melts ended with crystallites or stacked layers, and is left out.", "The cells that count have small voids, as 2% of their volume lies over 2.5 Å from any atom."]}, "run_times": ["r²SCAN+rVV10 relaxation, perturbation theory and Allen–Feldman sums in our DFT code (100 atoms): 581 s on 16 vCPUs (AMD EPYC)."]}